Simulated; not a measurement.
{"formula": "LiBaAlBi2", "space_group": "I-4m2", "property": "Bader charges", "method": {"name": "r²SCAN+rVV10, with Bader's analysis of the density", "program": "our DFT code", "known_error": "In our tests on over 100 crystals, our DFT code's and VASP's mean charges of an element differed by 0.01 e in the median, and by about 0.3 e at most, in perchlorates, where our DFT code's match a calculation with all the electrons."}, "notes": ["A Bader charge is not an oxidation state: in a salt it's usually smaller, and in an alloy it also counts how the atoms share the space.", "Our own script averages the atoms' charges, and gives any maximum of the density on a bond between two like atoms of a non-metal or metalloid to those atoms.", "The values leave out spin–orbit coupling.", "The remaining notes are on the crystal's structure and ground state.", "Without spin–orbit coupling, the gap in r²SCAN+rVV10 of a compound of Pb, Bi or Po can be far wider than the real one, as it is in PbTe and Bi₂Te₃.", "With spin–orbit coupling a gap in r²SCAN+rVV10 is usually too narrow, so it needn't be nearer the real one than the gap without."], "values": {"mean_charges_e": {"Li": 0.86, "Ba": 1.32, "Al": 1.18, "Bi": -1.68}, "mean_basin_volumes_Å3": {"Li": 3.8, "Ba": 30.1, "Al": 15.9, "Bi": 48.7}}, "structure": {"cell": {"a": 4.481, "c": 14.661}, "sites": [["Li", "2a", 0, 0, 0], ["Ba", "2c", 0, 0.5, 0.25], ["Al", "2b", 0, 0, 0.5], ["Bi", "4f", 0, 0.5, 0.6187]], "relaxed_in": "r²SCAN+rVV10", "starting_structure": "a guess, made by putting other elements into another crystal's structure, and relaxing or resizing it with learned potentials"}, "ground_state": {"method": "r²SCAN+rVV10", "program": "our DFT code", "energy_above_hull_meV_per_atom": 0, "magnetic_order": "none"}, "run_times": {"this_property": ["Our DFT code, r²SCAN+rVV10 single point with Bader charges (5 atoms, 243 k-points): 16 s on 4 vCPUs (Intel Xeon)."]}}